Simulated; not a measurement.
{"formula": "Y5Ir2Te2", "space_group": "Cmce", "property": "plasma frequency and Fermi velocity", "method": {"name": "r²SCAN+rVV10", "program": "The DFT code and BoltzTraP2 26.3.1", "known_error": "In our tests on 28 metals, its plasma frequencies missed the measured ones by 13% in the median and were mostly too high, most of all in the magnets Fe and FeSn, at 1.7 and 2.6 times the measured."}, "notes": ["BoltzTraP2 interpolated the bands from 3684 irreducible k-points. The sums over the Fermi surface are at 300 K, without spin–orbit coupling. The plasma frequency is Drude's, unscreened. All electrons are taken to have one mean free path λ, which isn't calculated. Correlations that make electrons heavier are left out.", "These are the figures of the magnetic order that is given, and can change much with that order."], "caution": "The crystal's structure or ground state is in some doubt; see the notes after the results.", "structure": {"cell": {"a": 15.602, "b": 7.735, "c": 7.708}, "sites": [["Y", "4a", 0, 0, 0], ["Y", "16g", 0.1175, 0.1603, 0.3412], ["Ir", "8f", 0, 0.139, 0.6379], ["Te", "8d", 0.2092, 0, 0]], "relaxed_in": "r²SCAN+rVV10", "starting_structure": "a calculated one from the Alexandria database"}, "values": {"plasma_frequency_eV": 1.55, "rms_fermi_velocity_1e5_m_per_s": 2.38, "resistivity_times_mean_free_path_1e-16_ohm_m2": 54.2, "lowest_plasma_frequency_eV": 1.04, "highest_plasma_frequency_eV": 1.76, "resistivity_times_mean_free_path_along_best_axis_1e-16_ohm_m2": 42.1, "resistivity_times_mean_free_path_along_worst_axis_1e-16_ohm_m2": 108, "spin_polarisation_of_current_percent": 5}, "ground_state": {"method": "r²SCAN+rVV10", "program": "dft", "energy_above_hull_meV_per_atom": 12, "magnetic_order": "ferromagnetic", "kind_of_order_is_decided_in_this_method": false}, "notes_on_the_results": {"notes": ["The plasma frequency is 1.76 eV along c, 1.74 along b and 1.04 along a, with a root mean square of 1.55.", "The resistivity times λ is 42.1 × 10⁻¹⁶ Ω m² along b, 44.7 along c and 108 along a, with a harmonic mean of 54.2.", "The mean plasma frequency is 1.12 eV for the majority spin and 1.07 eV for the minority spin, which add in squares. In these sums the two spins have 0.26 and 0.16 states per eV and atom, with root-mean-square velocities of 2.21 and 2.62 × 10⁵ m/s. With one relaxation time, the current's spin polarisation is 5%, in favour of the majority spin.", "The remaining notes are on the crystal's structure and ground state.", "The magnetic order is undecided, since a rougher run with opposed spins, which are slight within the atomic spheres, ended near or below parallel spins and wasn't followed up. DFT often gives a metal weak moments that the real one lacks, so this one's may not be real.", "Spin–orbit coupling takes the ground state's density of states at the Fermi level from 0.46 to 0.64 per eV per atom. So large a change may come from a sharp peak, and is then unreliable."]}, "run_times": {"this_property": ["r²SCAN+rVV10 single point with band energies, 21 runs (18 atoms, 200 k-points, spin-polarised): from 43 s (bands at 36 k-points) to 2.3 min (bands at 461 k-points) on 16 vCPUs (AMD EPYC), summing to 38 min.", "BoltzTraP2, band interpolation and Boltzmann transport, 5 runs (18 atoms, 17 bands): from 4 s (36 irreducible k-points) to 19 s (1,385 irreducible k-points) on 4 vCPUs (AMD EPYC), summing to 39 s.", "BoltzTraP2, band interpolation and Boltzmann transport (18 atoms, 17 bands, 3,684 irreducible k-points): 85 s on 32 vCPUs (AMD EPYC).", "Together these used 11 vCPU-hours."]}}